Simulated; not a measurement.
{"material": "amorphous Si₁₈Se₇₄Te₈", "family": "infrared chalcogenide glasses", "design": {"base": "Se", "second": "Te", "second_percent": 8, "third": "Si", "third_percent": 18, "fourth": null, "fourth_percent": 0}, "nominal_atomic_percent": {"Se": 74.0, "Si": 18.0, "Te": 8.0}, "method": "One cell of this glass, which learned potentials quenched from the melt and DFT then relaxed. One cell's values scatter about the glass's. The melts were cooled under a load, which was chosen to bring six trial glasses near their measured densities. So fast a quench leaves more disorder than a real glass has, and the composition may really crystallise or unmix. VASP then calculated the cells in r²SCAN+rVV10 at one k-point, without spin. A cell counts as relaxed if no force is over 0.15 eV/Å. A learned potential proposes how the ions follow a strain or a field, and directions in which it slides are pinned. That can leave one cell's modulus a fifth too high. The moduli are Voigt's averages, an upper bound. Neighbours are counted within 0.4 Å of the sum of their covalent radii but not across four-membered rings, and their means are over the atoms. The mean bond length averages each kind of bond's median. The formation energy is from the elements' crystals and molecules, whose runs had their own cutoff and k-meshes, with no correction. The electrons' responses are plain r²SCAN's. The spectrum is of independent electrons on a finer mesh, with the empty bands raised by HSE06's shift. Tauc's line is fitted where α is 100,000 to 400,000 per cm. The index is at 1550 nm, from that spectrum alone. The index leaves out the defects' absorption, below the Tauc gap or under 0.25 eV in r²SCAN. A nearly gapless cell's index can be a fifth from the others'.", "check_against_measurements": {"summary": "Against measurements on chalcogenide films and glasses, this method's mean error, and its root-mean-square error in a change, were: density 3% low and 4% (32 cases, and 1 with no value); Young's modulus 14% low and 20% (32 cases); index 7% high and 11% (18 cases); dielectric constant κ 4% high and 24% (8 cases, and 2 with no value); Tauc gap 22% low and 29% (27 cases). Over amorphous materials of all sorts, they were 1% high and 2% for 50 bond lengths, and 1% high and 13% for 53 coordination numbers. Between like materials the Tauc gap did no better than predicting no change. There were too few cases to judge dielectric constant κ. No formation energy or thermal conductivity was compared.", "properties": {"density": {"bar": "met", "least_change_taken_as_resolved": "10%"}, "Young's modulus": {"bar": "missed, with an error in a change of 20%, against a bar of 13% and 44% for predicting no change", "least_change_taken_as_resolved": "22%"}, "refractive index": {"bar": "missed, with an error in a change of 11%, against a bar of 3.5% and 22% for predicting no change", "least_change_taken_as_resolved": "13%"}, "mean bond length": {"bar": "missed, with an error in a change of 2.7% among films, against a bar of 2% and 22% for predicting no change", "least_change_taken_as_resolved": "4%"}, "mean coordination number": {"bar": "missed, with an error in a change of 13% (15% among films), against a bar of 10% and 69% for predicting no change", "least_change_taken_as_resolved": "17%"}}, "failed": {"Tauc gap, between like materials": "an error in a change of 29%, against a bar of 9% and 24% for predicting no change"}}, "atoms_in_the_cell": {"Se": 74, "Si": 18, "Te": 8}, "density_g_per_cm3": 4.016, "youngs_modulus_gpa": 12.188, "mean_coordination": 2.38, "mean_bond_length_angstrom": 2.353, "formation_energy_ev_per_atom": -0.175, "static_dielectric_constant": 8.997, "refractive_index": 2.559, "tauc_gap_ev": 1.092, "bulk_modulus_gpa": 12.281, "shear_modulus_gpa": 4.566, "electronic_dielectric_constant": 6.507, "hse06_gap_between_levels_at_gamma_ev": 1.077, "failures": [], "structure_from_the_learned_potential": {"cubic_cell_side_angstrom": 14.559, "positions_angstrom": {"Se": [[2.911, 6.572, 13.41], [0.405, 10.375, 11.431], [10.365, 1.094, 7.288], [9.989, 9.866, 12.769], [1.171, 5.24, 7.654], [0.915, 10.491, 2.891], [5.661, 4.488, 11.738], [3.815, 12.071, 1.739], [4.741, 5.892, 7.733], [8.902, 2.484, 2.606], [8.923, 2.779, 6.34], [8.744, 5.853, 8.567], [6.047, 7.628, 5.021], [3.06, 5.392, 4.389], [11.76, 4.719, 3.931], [7.733, 3.728, 8.047], [14.021, 6.705, 11.528], [12.637, 0.766, 1.878], [11.779, 11.986, 1.537], [10.308, 11.57, 4.57], [6.217, 3.727, 4.863], [10.936, 8.728, 0.024], [2.245, 1.17, 5.662], [5.304, 3.785, 2.612], [0.234, 14.148, 10.539], [11.455, 4.909, 0.964], [11.212, 0.6, 5.162], [9.694, 0.443, 13.529], [11.409, 9.468, 10.941], [12.872, 11.299, 10.808], [5.546, 0.237, 3.936], [6.778, 11.576, 14.047], [0.932, 5.222, 0.993], [7.566, 12.71, 7.038], [8.159, 13.936, 12.133], [5.078, 8.594, 1.103], [5.348, 9.81, 8.15], [5.041, 0.582, 7.748], [14.417, 7.231, 1.218], [6.357, 0.816, 0.464], [0.308, 2.009, 13.751], [13.409, 2.861, 9.331], [1.903, 0.573, 1.989], [7.851, 4.271, 14.371], [1.648, 8.382, 2.471], [9.119, 9.231, 6.951], [2.042, 4.059, 11.091], [14.332, 6.8, 4.869], [10.845, 12.327, 8.252], [2.451, 7.843, 10.034], [11.822, 14.192, 12.852], [8.388, 6.235, 2.65], [11.22, 3.132, 10.093], [0.121, 3.72, 2.749], [1.212, 11.67, 7.984], [2.03, 13.471, 9.152], [8.022, 11.381, 10.558], [3.669, 3.257, 0.003], [6.869, 11.28, 3.245], [12.759, 10.085, 0.508], [8.546, 5.914, 10.933], [3.374, 14.308, 13.044], [0.252, 12.828, 14.109], [13.619, 8.75, 8.311], [5.403, 2.148, 11.429], [8.457, 0.347, 9.957], [13.375, 0.543, 8.943], [2.617, 8.657, 6.344], [10.577, 6.159, 12.05], [3.832, 12.23, 5.506], [5.688, 8.713, 11.818], [9.675, 13.794, 4.05], [12.309, 6.785, 8.123], [12.387, 3.857, 6.156]], "Si": [[1.522, 0.165, 14.344], [13.673, 5.622, 6.711], [9.445, 11.468, 6.655], [5.07, 5.584, 5.464], [5.035, 12.603, 3.604], [4.759, 1.525, 13.564], [7.021, 2.837, 1.389], [1.676, 6.272, 11.494], [9.373, 4.497, 1.514], [8.759, 12.889, 8.973], [4.174, 14.482, 5.737], [3.601, 4.544, 12.678], [5.672, 10.812, 1.348], [4.759, 8.005, 6.86], [0.255, 8.433, 10.254], [1.802, 6.561, 5.866], [0.051, 1.856, 1.463], [12.772, 13.633, 0.307]], "Te": [[14.317, 12.702, 6.028], [6.758, 7.759, 13.985], [7.644, 9.188, 9.117], [13.865, 10.302, 4.951], [3.221, 2.459, 7.664], [10.09, 6.582, 4.549], [4.801, 10.983, 12.595], [11.405, 3.789, 12.59]]}}, "structure_relaxed_by_dft": {"cubic_cell_side_angstrom": 14.498, "positions_angstrom": {"Se": [[2.948, 6.601, 13.395], [0.245, 10.37, 11.483], [10.358, 1.119, 7.244], [9.82, 9.709, 12.568], [1.249, 5.211, 7.637], [0.575, 10.511, 2.911], [5.652, 4.47, 11.643], [3.675, 11.871, 1.795], [4.761, 5.817, 7.717], [8.852, 2.431, 2.612], [8.892, 2.756, 6.269], [8.71, 5.757, 8.525], [6.125, 7.588, 5.06], [3.081, 5.458, 4.339], [11.723, 4.766, 3.908], [7.689, 3.651, 7.996], [13.949, 6.687, 11.529], [12.545, 0.765, 1.88], [11.672, 11.918, 1.42], [10.284, 11.51, 4.481], [6.18, 3.657, 4.848], [10.936, 8.633, 14.349], [2.251, 1.115, 5.77], [5.224, 3.665, 2.629], [0.091, 14.115, 10.409], [11.418, 4.793, 0.885], [11.249, 0.564, 5.142], [9.515, 0.42, 13.494], [11.271, 9.403, 10.739], [12.712, 11.272, 10.676], [5.441, 0.222, 3.891], [6.509, 11.627, 13.862], [0.833, 5.231, 1.043], [7.556, 12.64, 6.958], [8.005, 13.916, 11.98], [5.19, 8.496, 1.11], [5.426, 9.703, 8.261], [5.09, 0.477, 7.763], [14.225, 7.225, 1.25], [6.296, 0.756, 0.461], [0.279, 2.096, 13.734], [13.307, 3.0, 9.174], [1.872, 0.56, 1.98], [7.787, 4.187, 14.297], [1.517, 8.489, 2.388], [9.158, 9.151, 6.907], [2.032, 4.098, 11.057], [14.306, 6.817, 4.89], [10.829, 12.303, 8.152], [2.429, 7.931, 10.074], [11.676, 14.294, 12.765], [8.342, 6.199, 2.591], [11.173, 3.034, 10.078], [0.117, 3.706, 2.835], [1.487, 11.637, 8.098], [2.104, 13.476, 9.353], [7.962, 11.441, 10.52], [3.661, 3.256, 0.007], [6.895, 11.331, 3.074], [12.679, 10.091, 0.27], [8.522, 5.806, 10.901], [3.298, 14.249, 12.96], [0.178, 12.836, 13.969], [13.529, 8.69, 8.296], [5.327, 2.149, 11.354], [8.532, 0.416, 9.872], [13.528, 0.718, 8.606], [2.694, 8.663, 6.37], [10.558, 6.1, 11.973], [3.876, 12.099, 5.515], [5.873, 8.491, 11.791], [9.665, 13.744, 4.025], [12.283, 6.689, 8.132], [12.393, 3.807, 6.07]], "Si": [[1.472, 0.215, 14.271], [13.673, 5.566, 6.699], [9.433, 11.399, 6.575], [5.083, 5.555, 5.441], [4.99, 12.516, 3.566], [4.701, 1.505, 13.507], [6.969, 2.777, 1.387], [1.678, 6.312, 11.498], [9.327, 4.435, 1.491], [8.747, 12.87, 8.888], [4.169, 14.362, 5.768], [3.602, 4.567, 12.63], [5.585, 10.757, 1.284], [4.828, 7.959, 6.897], [0.206, 8.444, 10.265], [1.849, 6.583, 5.876], [0.025, 1.873, 1.504], [12.646, 13.621, 0.253]], "Te": [[14.435, 12.677, 6.232], [7.087, 7.988, 14.015], [7.789, 9.126, 9.129], [13.821, 10.289, 5.189], [3.267, 2.352, 7.793], [9.868, 6.415, 4.671], [4.678, 10.718, 12.39], [11.393, 3.751, 12.624]]}}, "run_times": ["melt and quench on a learned NEP in LAMMPS, and an anneal on PET-MAD-S 1.6, 6 runs (100 atoms): 698 to 1,073 s each on 4 vCPUs (AMD EPYC, Intel Xeon).", "r²SCAN+rVV10 relaxation in VASP, 6 runs (100 atoms): 556 to 1,237 s each on 16 vCPUs (AMD EPYC, Intel Xeon).", "r²SCAN response to a field in VASP, 4 runs (100 atoms): 1,587 to 3,785 s each on 16 vCPUs (AMD EPYC, Intel Xeon).", "r²SCAN+rVV10 force constants in VASP, 4 runs (100 atoms): 481 to 715 s each on 16 vCPUs (AMD EPYC, Intel Xeon).", "r²SCAN+rVV10 elastic constants in VASP, 6 runs (100 atoms): 933 to 2,047 s each on 16 vCPUs (AMD EPYC).", "HSE06 levels in VASP, 4 runs (100 atoms): 163 to 224 s each on 16 vCPUs (AMD EPYC).", "r²SCAN optical spectrum in VASP, 4 runs (100 atoms): 548 to 1,176 s each on 16 vCPUs (AMD EPYC)."]}